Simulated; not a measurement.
{"property": "migration barrier, by several methods", "host": "GaN", "host_structure": "wurtzite", "defect": "interstitial Ge", "charge": 4, "unpaired_electrons": 0, "definition": "The highest point of the lowest path that was found on which the guest can travel without end in at least one direction, counted from the defect's lowest form (a form is a relaxed local minimum), at a fixed charge and spin. As for diffusion in equilibrium, the path needn't pass through that form, though a guest that starts there has to get out of it first. The guest may take a host atom's site while that atom stays beside it (within 3.3 Å for the lowest form, unless the path has a lower one, and about 4.7 Å on the way, or 0.3 Å more in the larger cell). It leaves out the energy to form the defect, and any trapping at others. That path is r²SCAN's, for travel within the (0 0 1) plane. A rough first look in r²SCAN tried the charges +4, +2 and 0. This one was taken as the lowest of those over part of the gap. It needn't be the stable one at a given Fermi level.", "in_every_method": "The structures are r²SCAN's, in fixed supercells on the host's r²SCAN lattice, and the other methods' values are at those. A method shares the doubts of those that it builds on. There is no zero-point, thermal or spin–orbit term, and the two functionals have no added dispersion term. The values are for supercells with no spin polarisation, and a state with opposite moments on two parts of the defect can be lower. A charged cell has a uniform background, and no correction, which would nearly cancel in a barrier.", "check_against_measurements": "Only the two functionals were set against measurements of anything like this defect. The search can miss a lower form or path, which no later method would mend, and a measured barrier can include trapping or be along a harder direction.", "methods": [{"method": "r²SCAN", "program": "dft", "how": "Plane-wave PAW DFT, on the host's r²SCAN lattice, with the supercell fixed and all atoms free. Forms were relaxed from many starts and joined by climbing-image elastic bands, in r²SCAN at 420 eV, in 96 sites with one mean-value k-point. The search then went on from its low forms and hops in 300 sites with one mean-value k-point. In all it took 194 relaxations and 147 bands in r²SCAN. r²SCAN's barrier is from single points on the deciding structures, at 520 eV with 2×2×2 k-points. Those runs were made earlier, and aren't among the times below.", "known_error": "It missed 10 loosely measured barriers of interstitials, most in nitrides, by 0.43 eV on average (at worst 1.15 too low).", "doubts": ["Some of these results are doubtful; see the notes after them."], "barrier_eV": 1.8, "notes_on_the_results": {"doubts": ["In r²SCAN a form with the displaced host atom further from the guest, or the host further rearranged, lies up to 0.5 eV below the lowest compact form. It isn't the zero here, so the barrier may be too low by that much, or the defect may break up before it travels."]}}, {"method": "HSE06", "program": "dft", "how": "r²SCAN's value, plus the change from r²SCAN to HSE06 in self-consistent single points, in 96 sites at 520 eV with one mean-value k-point.", "known_error": "With its own structures it did about as well as r²SCAN on those.", "barrier_eV": 1.86}, {"method": "RPA+ on r²SCAN's orbitals", "program": "dft", "how": "r²SCAN's value, plus the change from r²SCAN to exact exchange with random-phase correlation and a local short-range correction, evaluated once on r²SCAN's orbitals. That is for the whole cell of 96 sites at 500 eV, without the cores' correlation, at the one k-point (½, ½, 0).", "known_error": "It wasn't checked on this sort of defect, and was no nearer than r²SCAN to other guests' measured barriers. Another k-point moved its change by up to 0.24 eV in a test with a small gap, and by 0.03 or less in four others.", "barrier_eV": 1.92, "each_run_with_its_scf": ["35.2 minutes on 32 vCPUs, with 30 GiB", "31.6 minutes on 32 vCPUs, with 30 GiB"]}, {"method": "RPA+ on HSE06's orbitals", "program": "dft", "how": "HSE06's value, plus the change from HSE06 to exact exchange with random-phase correlation and a local short-range correction, evaluated once on HSE06's orbitals. That is for the whole cell of 96 sites at 500 eV, without the cores' correlation, at the one k-point (½, ½, 0).", "known_error": "It wasn't checked on this sort of defect, and was no nearer than r²SCAN to other guests' measured barriers. Other k-points moved its change by up to 0.05 eV in five hops in Si and Ge.", "barrier_eV": 1.92, "each_run_with_its_scf": ["33.6 minutes on 32 vCPUs, with 38 GiB", "51.4 minutes on 32 vCPUs, with 38 GiB"]}, {"method": "CCSD(T) embedded in RPA+", "program": "dft", "how": "The value in RPA+ on HSE06's orbitals, plus the change when coupled cluster with singles, doubles and perturbative triples replaces it for a region around the defect, in the same cell and at the same k-point. It keeps about 8 to 11 virtual natural orbitals for each occupied one, with an MP2 correction for more. The rest of the crystal stays in RPA+.", "known_error": "It wasn't checked on this sort of defect, and was no nearer than r²SCAN to other guests' measured barriers. A larger region or more virtual orbitals moved it by up to 0.03 eV in five simple closed-shell hops.", "why_null": "It wasn't run, since a region of whole shells, with all the nearest neighbours of the atoms that change, would have over about 48 occupied orbitals, the limit that was set for these machines' memory.", "barrier_eV": null}], "structures": {"about": "r²SCAN's places in the smaller cell, in Å, of the atoms near the change, at the minimum and then at the saddle, where like atoms are paired by nearness. The saddle needn't lie beside the minimum, so the arrows needn't show a single hop, and an atom's periodic image may be nearer to the guest than the place that is shown.", "unit_cell_ang": [[3.183, 0.0, 0.0], [-1.591, 2.757, 0.0], [0.0, 0.0, 5.183]], "supercell_ang": [[0.0, 0.0, -10.367], [9.549, -5.513, 0.0], [-9.549, -5.513, 0.0]], "atoms": ["Ge 0.00 0.00 0.00 → -0.10 -0.73 0.64", "Ga 3.40 1.96 -3.64 → 3.22 1.88 -2.61", "Ga 2.09 1.22 -1.76 → 0.51 0.33 -1.42", "N 0.02 0.02 1.87 → 0.00 -0.05 2.26", "N 4.96 2.87 -3.37 → 4.80 2.79 -3.25", "N -1.51 -0.87 -0.65 → -1.47 -0.89 -0.58", "N 3.17 1.83 -0.40 → 3.18 1.82 -0.66", "N 0.14 1.77 -0.69 → 0.06 2.01 -0.82", "N 1.60 -0.77 -0.69 → 1.47 -0.89 -0.36", "N 0.00 0.00 -3.27 → 0.04 0.05 -3.22", "N 3.13 0.06 -3.19 → 3.25 0.06 -3.28", "N 1.62 2.68 -3.19 → 1.68 2.85 -3.31", "N 3.24 1.87 -5.68 → 3.23 1.89 -5.86", "Ga -0.16 1.84 -2.72 → -0.01 2.27 -2.81", "Ga 1.52 -1.06 -2.72 → 1.72 -1.00 -3.34", "Ga 5.02 2.90 -5.36 → 4.82 2.80 -5.20", "Ga 1.63 2.89 0.20 → 1.65 2.83 -0.02", "Ga 3.32 -0.04 0.20 → 3.24 0.03 0.09", "Ga 3.18 -0.09 -5.31 → 3.33 0.10 -5.25", "Ga 1.51 2.81 -5.31 → 1.66 2.82 -5.25", "Ga -1.60 -0.92 2.56 → -1.73 -0.95 2.78", "Ga -1.55 -2.76 -0.02 → -1.62 -2.90 -0.02", "N -1.55 -2.74 1.91 → -1.54 -2.70 1.92", "Ga -1.60 -0.92 -2.64 → -1.61 -0.94 -2.69", "Ga 1.60 -0.94 2.58 → 1.75 -0.96 2.76", "Ga 1.63 -2.77 -0.02 → 1.65 -2.88 0.01", "N 1.62 -2.73 1.91 → 1.61 -2.73 1.97", "Ga 6.42 1.85 -2.61 → 6.36 1.85 -2.62", "Ga 4.81 4.64 -2.61 → 4.80 4.61 -2.60", "Ga 4.82 2.79 -0.01 → 4.79 2.77 -0.01", "Ga -3.16 0.03 -0.02 → -3.18 0.04 0.02", "Ga -0.01 1.86 2.59 → 0.03 1.94 2.59", "Ga 4.79 -0.89 -2.58 → 4.81 -0.90 -2.60", "Ga 1.62 4.59 -2.58 → 1.66 4.68 -2.62", "N 0.04 -3.64 -0.67 → 0.03 -3.68 -0.65", "Ga -1.59 2.80 -0.02 → -1.58 2.78 -0.04"]}, "run_times": ["r²SCAN single point, in the DFT code, 2 runs (97 atoms): 9 to 10 s each on 16 vCPUs (AMD EPYC).", "HSE06 single point, in the DFT code, 2 runs (97 atoms): 51 to 52 s each on 16 vCPUs (AMD EPYC).", "RPA+ single point on r²SCAN's orbitals, in the DFT code, 2 runs (97 atoms): 1,897 to 2,116 s each on 32 vCPUs (AMD EPYC).", "RPA+ single point on HSE06's orbitals, in the DFT code, 2 runs (97 atoms): 2,016 to 3,088 s each on 32 vCPUs (AMD EPYC)."]}